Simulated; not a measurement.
{"formula": "Rb4GaCl5", "space_group": "I4", "property": "relaxed structure and formation energy", "method": {"name": "r²SCAN+rVV10", "program": "dft"}, "notes": ["The hull is built from a list of measured and predicted phases of these elements, in the same method. Most of those were relaxed by a learned potential and then loosely by DFT, which in a few left the potential's cell as it was.", "A label such as Cl1 counts that element's sites, in the structure's order.", "The formation energy is relative to bcc Rb, α-Ga and Cl₂ molecules.", "Our list of phases has no other structure of this formula, so none was compared.", "The gap of a halide in r²SCAN+rVV10 is typically 25 to 35% too narrow, by our tests."], "values": {"formation_energy_eV_per_atom": -1.967, "energy_above_hull_meV_per_atom": 73, "cohesive_energy_eV_per_atom": 3.26, "band_gap_eV": 4.23, "gap_is_direct": false, "least_direct_gap_eV": 4.25, "density_g_per_cm3": 2.94, "volume_Å3_per_atom": 33.25, "magnetic_order": "none", "dimensions_of_bonding": 3, "is_polar": true, "nearest_neighbours_Å": {"Ga–Cl": 2.49, "Rb–Cl": 3.23}, "neighbours": {"Rb": "6 Cl at 3.23 to 3.28 Å [RbCl₆ octahedron, angles 73 to 106°]", "Ga": "5 Cl (1 at 2.49 and 4 at 3.10 Å)", "Cl1": "1 Ga at 2.49 Å and 4 Rb at 3.27 Å", "Cl2": "1 Ga at 3.10 Å and 5 Rb at 3.23 to 3.28 Å"}, "lowest_mixture_of_other_formulas": [{"formula": "RbCl", "space_group": "Pm-3m", "share_of_atoms": 0.7, "formation_energy_eV_per_atom": -2.282, "structure_is_from": "the Materials Project"}, {"formula": "RbGaCl3", "space_group": "P-1", "share_of_atoms": 0.25, "formation_energy_eV_per_atom": -1.769, "structure_is_by_analogy": true}, {"formula": "Ga", "share_of_atoms": 0.05}], "energy_above_that_mixture_meV_per_atom": 73}, "structure": {"cell": {"a": 10.108, "c": 6.509}, "sites": [["Rb", "8c", 0.097, 0.2948, 0], ["Ga", "2a", 0, 0, 0.5261], ["Cl", "2a", 0, 0, 0.143], ["Cl", "8c", 0.0946, 0.2916, 0.5003]], "relaxed_in": "r²SCAN+rVV10", "before_relaxation": {"source": "a calculated one from the Alexandria database", "space_group": "I4", "cell": {"a": 10.412, "c": 6.664}, "sites": [["Rb", "8c", 0.0998, 0.2987, 0], ["Ga", "2a", 0, 0, 0.4866], ["Cl", "2a", 0, 0, 0.0941], ["Cl", "8c", 0.096, 0.2917, 0.4995]]}}, "notes_on_the_results": {"notes": ["DFT reaches this structure both by itself and after a learned potential has taken the relaxation's first steps. No distortion of lower symmetry was looked for, except any that an order of spins or orbitals brings, so the crystal may be unstable against one.", "The RbCl in the mixture lies 5 meV per atom below its usual form, which is in space group Fm-3m (COD 9009736).", "No moments survive from a start with parallel spins.", "The band gap is indirect, from the zone-boundary point k = (0.5, 0.5, 0.5) to the zone-boundary point k = (0.5, 0, 0.5). The least direct gap lies at the zone-boundary point k = (0.5, 0, 0.5). Here k is in the reciprocal axes of the conventional cell."], "on_the_method": {"known_error": "On compounds with a large volume per atom in our tests, it missed measured formation enthalpies by 0.06 eV per atom and volumes by 1.7% on average. Its competing phases and elements may have used any of our builds. Put on one zero, their energies agreed within 0.13 meV per atom in nine of ten, but about one magnetic run in fifty ended in another state."}}, "run_times": {"relaxation_and_ground_state": ["The learned potential PET-MAD, first guess at the structure, which DFT may not use (10 atoms): 11 s on 4 vCPUs (AMD EPYC).", "r²SCAN+rVV10 single point, 3 runs (10 atoms): from 21 s (108 k-points) to 27 s (32 k-points, spin-polarised) on 4 vCPUs (Intel Xeon), summing to 71 s.", "r²SCAN+rVV10 relaxation, 2 runs (10 atoms): 19 s (3×3×3 k-mesh, 5 steps) and 25 s (32 k-points, 6 steps) on 4 vCPUs (Intel Xeon).", "r²SCAN+rVV10 single point with band energies, 2 runs (10 atoms, 32 k-points): 22 s (bands at 15 k-points) and 29 s (bands at 38 k-points) on 4 vCPUs (Intel Xeon).", "r²SCAN+rVV10 single point with band energies (10 atoms, 32 k-points, bands at 43 k-points): 9 s on 16 vCPUs (AMD EPYC).", "Together these used 14 vCPU-minutes."]}}